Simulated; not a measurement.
{"step": "C6H6* → cyclo[CCHCHCHCHCH]* + H*", "abbreviations": {"C6H6": "benzene, C6H6"}, "face": "TiN(100)", "about": "Part of a network of reactions for the thermal atomic layer deposition of TiN on itself. The slab was cut from the crystal at rev-vdW-DF2's lattice (a = 4.230 Å), and is 6.4 Å thick, with its lowest 50% of atoms held and N and Ti outermost. In rev-vdW-DF2 it had the lowest surface energy of 6 endings with the film's own formula, of 6 low-index faces that aren't polar, each in its smallest cell. In rev-vdW-DF2's tests of this slab with Cl, CO and an adatom, a finer k-mesh than the energies' moved an energy of adsorption by up to 0.03 eV (1.4%), a wider cell (where the site was the same) by 0.010 eV (0.5%), and more held layers by 0.12 eV (6.2%), where the percentages are of those energies' mean size. Its low work function can bring the program's warning of density in the vacuum, but 7.5 Å more vacuum moved the energies of NH₃, NH₂ and Br by under 0.001 eV (0.1% of their binding). Vibrations are taken on a rigid slab, so by the reduced mass the stretch of a bond to one of its N, other than H's, can be a quarter or more too low.", "method": "Plane-wave PAW DFT in our DFT code. rev-vdW-DF2 made the structures and vibrations, from starts that learned potentials proposed, and r²SCAN+rVV10, optB88-vdW and RPBE are single points on those structures. optB88-vdW is close kin to rev-vdW-DF2, so their agreement shows little, and RPBE has no dispersion, so it binds large fragments too weakly. A star marks what is adsorbed. Each fragment is alone in its cell on a clean face, where a film that grows is crowded and rough. Energies are electronic, with no zero-point energy unless they say so. The slab is Ti48N48, with its lowest 48 atoms held, in a cell of 1.07 nm² by 25 Å, with a dipole correction. Its k-mesh is 2×2 shifted for structures and 3×3 for energies, which are extrapolated from a Gaussian smearing of 0.2 eV. Each energy had a search for lower electronic states. rev-vdW-DF2's also tested for a magnet, and the other methods have spin only where it found one. Wavenumbers are with the slab held still, so by the reduced mass the stretch of a bond to one of its atoms is too low, by up to about half where that atom is much the lighter. Reactants and products are each at their lowest found, and apart, from runs that aren't among those timed here. Free molecules and solids were relaxed in rev-vdW-DF2 too, in cells and meshes of their own, and each method has one cutoff for them and the slab. Atoms count as bonded within 1.22 times the sum of their covalent radii plus 0.1 Å, and hollows of different stacking aren't told apart.", "search": "The learned potential PET-MAD began 18 scans and 40 guesses with the bonds half made, and refined the lowest, which it also tried at 24 other places. Another learned potential climbed from 32 copies of the lowest tops. DFT tried 1 of the lowest paths, and a lower one may exist. Moves between sites and conformers are taken to be faster than the step. One calculator jumped between all these structures, which is the likely cause of any warning on its trajectory's energy.", "known_errors": ["Against 15 barriers of small molecules on Ru, Rh, Ir and NiAl, derived from measurements (three are those of functionals that match molecular beams, one of them RPBE), the mean absolute error was 0.41 eV (46% of the mean size) in rev-vdW-DF2, 0.50 (55%) in r²SCAN+rVV10, 0.35 (39%) in optB88-vdW and 0.16 (18%) in RPBE. On average rev-vdW-DF2 put the 7 from the gas 0.56 eV (77%) too low, the 5 splittings on the surface 0.29 eV (31%) too low and the 3 recombinations 0.28 eV (22%) too high. In rev-vdW-DF2, 29 differences between them of over 0.2 eV (0.87 on average) were 58% off, and 86% had the right sign. So rev-vdW-DF2 missed our pass mark (0.2 eV and 25%, with differences under 50% off and 85% right in sign). RPBE met it. Trends between faces are barely tested. No measured case had a halogen, a precursor or a large ligand, or was on Mo or a silicide.", "A random 162 steps were searched again on PET-MAD alone, about three times as hard and from another seed. In rev-vdW-DF2 its top was over 0.1 eV lower (about 14% of a typical barrier) in 24, and that much higher in 11. Only 10 of the lower ones were converged saddles that lead to the products, and those were at most 0.5 eV lower.", "As a test of the program alone, VASP made r²SCAN+rVV10 single points on the same structures for 1099 steps of smaller fragments without spin. Its barriers differed from our DFT code's by a mean 0.004 eV (0.6% of their mean size), and by at most 0.03."], "outcome": "The top is a saddle that was converged on DFT's forces, with a negative curvature along its mode. DFT relaxations from its two sides gave the structures before and after it. Those could stop at 0.05 eV/Å, so either may be a shelf and no true minimum.", "top_above_the_reactants_eV": {"rev-vdW-DF2": 1.53, "r²SCAN+rVV10": 1.57, "optB88-vdW": 1.63, "RPBE": 1.31, "range": "0.32 eV, 21% of their mean size (0.10 eV without RPBE)"}, "top_above_the_free_molecule_eV": {"rev-vdW-DF2": 0.9, "r²SCAN+rVV10": 0.79, "optB88-vdW": 0.85, "RPBE": 1.67, "range": "0.88 eV, 84% of their mean size (0.11 eV without RPBE)", "signs": "agree"}, "reaction_energy_eV": {"rev-vdW-DF2": 1.14, "r²SCAN+rVV10": 0.93, "optB88-vdW": 1.07, "RPBE": 0.77, "range": "0.37 eV, 38% of their mean size (0.21 eV without RPBE)", "signs": "agree"}, "rates": {"about": "By transition-state theory, at kT/h over the highest in free energy of the top and the two sides, with no tunnelling, diffusion or count of equivalent paths. Where two fragments meet, a constant is per site, and is to be multiplied by both coverages. The adsorbate's atoms vibrate harmonically on a rigid slab, with imaginary modes and those under 50 cm⁻¹ raised to that, which understates the entropy of what is loosely bound.", "°C": [200, 300, 400], "forward": {"rev-vdW-DF2_zero_point_change_to_the_top_eV": -0.15, "rev-vdW-DF2_prefactor_over_the_top_at_300_°C_per_s": "1.8e+12", "log10_rate_constant_per_s": {"rev-vdW-DF2": [-2.5, 0.1, 1.9], "r²SCAN+rVV10": [-2.9, -0.2, 1.7], "optB88-vdW": [-3.6, -0.8, 1.2], "RPBE": [-0.1, 2.1, 3.6], "range": [3.5, 2.9, 2.4], "range_without_RPBE": [1.1, 0.9, 0.7]}}, "backward": {"rev-vdW-DF2_zero_point_change_to_the_top_eV": 0.03, "rev-vdW-DF2_prefactor_over_the_top_at_300_°C_per_s": "3.2e+12", "log10_rate_constant_per_s": {"rev-vdW-DF2": [8.0, 8.8, 9.3], "r²SCAN+rVV10": [5.4, 6.7, 7.5], "optB88-vdW": [6.2, 7.3, 8.1], "RPBE": [6.5, 7.5, 8.3], "range": [2.6, 2.1, 1.8], "range_without_RPBE": [2.6, 2.1, 1.8]}}, "from_the_gas": {"about": "Of an ideal gas that is trapped at every collision, and then either leaves or takes this step, on 15 sites a nm².", "collisions_per_site_and_s_at_10_Pa": [9100.0, 8300.0, 7700.0], "log10_chance_per_collision": {"rev-vdW-DF2": [-11.7, -10.1, -8.9], "r²SCAN+rVV10": [-10.5, -9.1, -8.0], "optB88-vdW": [-11.2, -9.7, -8.6], "RPBE": [-19.9, -16.8, -14.7], "range": [9.4, 7.7, 6.7], "range_without_RPBE": [1.2, 1.0, 0.9]}}}, "in_rev-vdW-DF2": {"apart": {"C6H6*": "no bond to the slab", "cyclo[CCHCHCHCHCH]*": "C to 1 Ti", "H*": "H to 1 Ti"}, "along_the_path": {"before": {"eV_against_the_top_on_the_structures_mesh": -1.54, "parting_C7–H8_Å": 1.09, "bonded": "no bond to the slab"}, "top": {"eV_against_the_top_on_the_structures_mesh": 0.0, "parting_C7–H8_Å": 1.54, "bonded": "C to 1 Ti; H to 1 N and 1 Ti"}, "after": {"eV_against_the_top_on_the_structures_mesh": -0.14, "parting_C7–H8_Å": 2.06, "bonded": "C to 1 Ti; H to 1 N"}}, "at_the_top": {"bonds_to_the_slab_Å": {"C7–Ti(s)": [2.35], "H8–N(s)": [1.24], "H8–Ti(s)": [1.96]}, "own_bonds_Å": {"C1–C3": 1.4, "C3–C5": 1.4, "C5–C7": 1.41, "C7–C9": 1.41, "C1–C11": 1.4, "C9–C11": 1.4}, "bader_charge_e": -0.19, "bader_charges_e": {"C1": -0.02, "C3": -0.03, "C5": -0.05, "C7": -0.36, "C9": -0.05, "C11": -0.03}, "work_function_eV": {"clean": 3.17, "with_it": 3.36}, "d_band_centre_of_the_bonded_atoms_when_clean_eV": 0.79, "largest_move_of_a_slab_atom_Å": 0.14, "wavenumbers_cm-1": "1004i 32 46 60 164 171 215 382 467 613 627 695 722 837 900 955 974 989 999 1014 1042 1073 1148 1169 1286 1317 1413 1438 1459 1552 1563 3019 3020 3063 3068 3091", "structure_Å": "C1 0.00 0.00 5.09; H2 -0.01 0.06 6.18; C3 1.19 0.19 4.39; H4 2.12 0.40 4.93; C5 1.20 0.12 3.00; H6 2.15 0.28 2.47; C7 0.03 -0.14 2.25; H8 0.23 -1.16 1.12; C9 -1.15 -0.35 3.00; H10 -2.09 -0.56 2.47; C11 -1.17 -0.27 4.39; H12 -2.11 -0.43 4.93; Ti(s) -0.08 0.40 -0.03; N(s) 0.36 -1.79 0.06"}}, "notes": ["In RPBE the reactant lies above the free molecule at this structure, so that method's rates here mean little.", "No barrier was sought between the gas and its adsorbed state."], "run_times": ["a search for a fragment's poses with the learned potential PET-MAD (108 atoms): 613 s on 16 vCPUs (Intel Xeon).", "a search for a step's saddles with the learned potential PET-MAD (108 atoms): 1,169 s on 16 vCPUs (Intel Xeon).", "rev-vdW-DF2 search for a saddle and its ends in our DFT code, with the learned potential PET-MAD choosing the steps (108 atoms): 1,157 s on 16 vCPUs (Intel Xeon).", "rev-vdW-DF2 relaxation of a slab in our DFT code (96 atoms): 72 s on 16 vCPUs (Intel Xeon).", "rev-vdW-DF2 single point on a slab in our DFT code, with a search for lower electronic states, 3 runs (96 to 108 atoms): 53 to 435 s each on 16 vCPUs (AMD EPYC, Intel Xeon).", "r²SCAN+rVV10 single point on a slab in our DFT code, with a search for lower electronic states, 2 runs (96 to 108 atoms): 141 to 270 s each on 16 vCPUs (AMD EPYC).", "optB88-vdW single point on a slab in our DFT code, with a search for lower electronic states, 2 runs (96 to 108 atoms): 53 to 100 s each on 16 vCPUs (AMD EPYC).", "RPBE single point on a slab in our DFT code, with a search for lower electronic states, 2 runs (96 to 108 atoms): 64 to 125 s each on 16 vCPUs (AMD EPYC, Intel Xeon).", "searches for saddles and their ends with a learned potential, and not DFT (108 atoms): 25 s on one shared H100.", "rev-vdW-DF2 force constants of an adsorbate by finite differences in our DFT code, 2 runs (108 atoms): 547 to 780 s each on 16 vCPUs (AMD EPYC, Intel Xeon)."]}